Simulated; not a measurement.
{"formula": "CaLaPt", "space_group": "F-43m", "property": "vacancy", "of": {"defect": "La vacancy", "charge": 0}, "method": {"name": "r²SCAN supercell, relaxed in a fixed cell", "program": "dft", "known_error": "In 25 pure metals the vacancy's energy was 0.3 eV from the measured one on average and up to 1.1 eV off; no alloy or metallic compound was checked, and of magnetic compounds only two oxides, whose O vacancies were 0.3 and 0.9 eV too high."}, "notes": ["It is in a supercell of 48 atoms that repeats every 12.3 Å.", "In the compound the chemical potential of La is at most its element's, and wherever it is lower, the vacancy costs less by as much.", "The values leave out spin–orbit coupling."], "caution": "Some of these results are doubtful; see the notes after them.", "structure": {"cell": {"a": 7.081}, "sites": [["Ca", "4a", 0, 0, 0], ["La", "4b", 0.5, 0.5, 0.5], ["Pt", "4c", 0.25, 0.25, 0.25]], "relaxed_in": "r²SCAN", "starting_structure": "a calculated one from the Open Quantum Materials Database"}, "values": {"formation_energy_with_its_atom_put_in_its_element_eV": 0.69, "the_same_with_no_atom_moved_eV": 2.18, "element_as": "double hcp La (space group P6_3/mmc)", "change_of_net_moment_muB": 0.0}, "ground_state": {"method": "r²SCAN", "program": "dft", "energy_above_hull_meV_per_atom": 75, "magnetic_order": "none"}, "notes_on_the_results": {"notes": ["The energy with no atom moved is rough, since it adds the gain by relaxing as found on the relaxation's coarser k-points.", "Relaxing moves the nearest atoms: 4 Pt by 0.39 Å outwards; 6 Ca by 0.44 Å inwards.", "The final run's finer k-points lowered the vacancy's energy by 0.09 eV, which is included. The vacancy is set against the supercell relaxed without it, which lies 0.18 eV under the undistorted crystal. A learned potential (PET-OMat) gave DFT its first guess, and found no other low minimum by pushing the atoms around this vacancy. From the undistorted crystal, DFT reached the same energy.", "The remaining notes are on the crystal's structure and ground state.", "Another structure of this formula, one from Alexandria in space group P4/mmm, lies 67 meV per atom below the crystal."]}, "run_times": {"this_property": ["The learned potential PET-OMat, relaxations of a supercell with a vacancy (47 atoms, 1 defect position): 26 s on 16 vCPUs (AMD EPYC).", "r²SCAN relaxation in a fixed cell, 3 runs (3×3×3 k-mesh): from 49 s (47 atoms, 3 steps) to 1.8 min (47 atoms, 7 steps) on 16 vCPUs, summing to 3.7 min.", "r²SCAN single point, 7 runs: from 14 s (47 atoms, 3×3×3 k-mesh) to 2.4 min (47 atoms, 3×3×3 k-mesh, spin-polarised) on 16 vCPUs, summing to 8.6 min.", "r²SCAN single point, 2 runs (3 atoms): 10 s (432 k-points) and 18 s (2,000 k-points) on 4 vCPUs (Intel Xeon).", "Together these used 3.4 vCPU-hours.", "Its runs, timed or not, include those on the perfect crystal, but not any shared ones behind its element's energy."]}}